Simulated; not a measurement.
{"formula": "ZnS", "space_group": "P3m1", "property": "electric field gradients and quadrupole couplings", "method": {"name": "r²SCAN", "program": "dft", "known_error": "In our tests on 74 crystals, 83 quadrupole couplings of various elements lay typically 10% from the measured ones, and within 25% four times in five, though small ones can be far off."}, "notes": ["The gradients are for atoms at rest. Vzz is the tensor's principal value of largest size. A coupling is the size of eQVzz/h, for the isotope's tabulated quadrupole moment Q (Stone, IAEA, INDC(NDS)-0833, 2021). A site's number counts its element's sites in the structure's order.", "The remaining notes are on the crystal's structure and ground state.", "The gap in r²SCAN is typically 20 to 30% too narrow, by our tests."], "structure": {"cell": {"a": 3.81, "c": 74.732}, "sites": [["Zn", "1a", 0, 0, 0], ["Zn", "1a", 0, 0, 0.0834], ["Zn", "1a", 0, 0, 0.2083], ["Zn", "1a", 0, 0, 0.2917], ["Zn", "1a", 0, 0, 0.4166], ["Zn", "1a", 0, 0, 0.5833], ["Zn", "1a", 0, 0, 0.75], ["Zn", "1a", 0, 0, 0.8334], ["Zn", "1b", "1/3", "2/3", 0.0417], ["Zn", "1b", "1/3", "2/3", 0.1667], ["Zn", "1b", "1/3", "2/3", 0.3333], ["Zn", "1b", "1/3", "2/3", 0.4583], ["Zn", "1b", "1/3", "2/3", 0.5417], ["Zn", "1b", "1/3", "2/3", 0.6666], ["Zn", "1b", "1/3", "2/3", 0.7917], ["Zn", "1b", "1/3", "2/3", 0.9167], ["Zn", "1c", "2/3", "1/3", 0.125], ["Zn", "1c", "2/3", "1/3", 0.25], ["Zn", "1c", "2/3", "1/3", 0.375], ["Zn", "1c", "2/3", "1/3", 0.5], ["Zn", "1c", "2/3", "1/3", 0.6249], ["Zn", "1c", "2/3", "1/3", 0.7083], ["Zn", "1c", "2/3", "1/3", 0.875], ["Zn", "1c", "2/3", "1/3", 0.9584], ["S", "1a", 0, 0, 0.0522], ["S", "1a", 0, 0, 0.1771], ["S", "1a", 0, 0, 0.2605], ["S", "1a", 0, 0, 0.3854], ["S", "1a", 0, 0, 0.5521], ["S", "1a", 0, 0, 0.7187], ["S", "1a", 0, 0, 0.8021], ["S", "1a", 0, 0, 0.9688], ["S", "1b", "1/3", "2/3", 0.0104], ["S", "1b", "1/3", "2/3", 0.1354], ["S", "1b", "1/3", "2/3", 0.3021], ["S", "1b", "1/3", "2/3", 0.427], ["S", "1b", "1/3", "2/3", 0.5104], ["S", "1b", "1/3", "2/3", 0.6353], ["S", "1b", "1/3", "2/3", 0.7604], ["S", "1b", "1/3", "2/3", 0.8854], ["S", "1c", "2/3", "1/3", 0.0938], ["S", "1c", "2/3", "1/3", 0.2187], ["S", "1c", "2/3", "1/3", 0.3438], ["S", "1c", "2/3", "1/3", 0.4687], ["S", "1c", "2/3", "1/3", 0.5937], ["S", "1c", "2/3", "1/3", 0.6771], ["S", "1c", "2/3", "1/3", 0.8438], ["S", "1c", "2/3", "1/3", 0.9272]], "relaxed_in": "r²SCAN", "starting_structure": "a calculated one from the Materials Project"}, "values": {"sites": {"Zn1": {"Vzz_1e21_V_per_m2": 0.042, "asymmetry": 0.0, "Vzz_axis": "along c (towards a neighbouring S)", "isotope": "67Zn", "quadrupole_coupling_size_MHz": 0.124, "highest_NQR_line_MHz": 0.037}, "Zn2": {"Vzz_1e21_V_per_m2": 0.027, "asymmetry": 0.0, "Vzz_axis": "along c (towards a neighbouring S)", "isotope": "67Zn", "quadrupole_coupling_size_MHz": 0.08, "highest_NQR_line_MHz": 0.024}, "Zn3": {"Vzz_1e21_V_per_m2": 0.043, "asymmetry": 0.0, "Vzz_axis": "along c (towards a neighbouring S)", "isotope": "67Zn", "quadrupole_coupling_size_MHz": 0.128, "highest_NQR_line_MHz": 0.038}, "Zn4": {"Vzz_1e21_V_per_m2": 0.029, "asymmetry": 0.0, "Vzz_axis": "along c (towards a neighbouring S)", "isotope": "67Zn", "quadrupole_coupling_size_MHz": 0.085, "highest_NQR_line_MHz": 0.025}, "Zn5": {"Vzz_1e21_V_per_m2": 0.013, "asymmetry": 0.0, "Vzz_axis": "along c (towards a neighbouring S)", "isotope": "67Zn", "quadrupole_coupling_size_MHz": 0.039, "highest_NQR_line_MHz": 0.012}, "Zn6": {"Vzz_1e21_V_per_m2": 0.012, "asymmetry": 0.0, "Vzz_axis": "along c (towards a neighbouring S)", "isotope": "67Zn", "quadrupole_coupling_size_MHz": 0.035, "highest_NQR_line_MHz": 0.011}, "Zn7": {"Vzz_1e21_V_per_m2": 0.043, "asymmetry": 0.0, "Vzz_axis": "along c (towards a neighbouring S)", "isotope": "67Zn", "quadrupole_coupling_size_MHz": 0.126, "highest_NQR_line_MHz": 0.038}, "Zn8": {"Vzz_1e21_V_per_m2": 0.03, "asymmetry": 0.0, "Vzz_axis": "along c (towards a neighbouring S)", "isotope": "67Zn", "quadrupole_coupling_size_MHz": 0.088, "highest_NQR_line_MHz": 0.027}, "Zn9": {"Vzz_1e21_V_per_m2": -0.075, "asymmetry": 0.0, "Vzz_axis": "along c (towards a neighbouring S)", "isotope": "67Zn", "quadrupole_coupling_size_MHz": 0.222, "highest_NQR_line_MHz": 0.067}, "Zn10": {"Vzz_1e21_V_per_m2": 0.012, "asymmetry": 0.0, "Vzz_axis": "along c (towards a neighbouring S)", "isotope": "67Zn", "quadrupole_coupling_size_MHz": 0.037, "highest_NQR_line_MHz": 0.011}, "Zn11": {"Vzz_1e21_V_per_m2": 0.011, "asymmetry": 0.0, "Vzz_axis": "along c (towards a neighbouring S)", "isotope": "67Zn", "quadrupole_coupling_size_MHz": 0.033, "highest_NQR_line_MHz": 0.01}, "Zn12": {"Vzz_1e21_V_per_m2": 0.044, "asymmetry": 0.0, "Vzz_axis": "along c (towards a neighbouring S)", "isotope": "67Zn", "quadrupole_coupling_size_MHz": 0.129, "highest_NQR_line_MHz": 0.039}, "Zn13": {"Vzz_1e21_V_per_m2": 0.028, "asymmetry": 0.0, "Vzz_axis": "along c (towards a neighbouring S)", "isotope": "67Zn", "quadrupole_coupling_size_MHz": 0.082, "highest_NQR_line_MHz": 0.025}, "Zn14": {"Vzz_1e21_V_per_m2": -0.074, "asymmetry": 0.0, "Vzz_axis": "along c (towards a neighbouring S)", "isotope": "67Zn", "quadrupole_coupling_size_MHz": 0.218, "highest_NQR_line_MHz": 0.065}, "Zn15": {"Vzz_1e21_V_per_m2": -0.074, "asymmetry": 0.0, "Vzz_axis": "along c (towards a neighbouring S)", "isotope": "67Zn", "quadrupole_coupling_size_MHz": 0.218, "highest_NQR_line_MHz": 0.065}, "Zn16": {"Vzz_1e21_V_per_m2": -0.073, "asymmetry": 0.0, "Vzz_axis": "along c (towards a neighbouring S)", "isotope": "67Zn", "quadrupole_coupling_size_MHz": 0.216, "highest_NQR_line_MHz": 0.065}, "Zn17": {"Vzz_1e21_V_per_m2": 0.01, "asymmetry": 0.0, "Vzz_axis": "along c (towards a neighbouring S)", "isotope": "67Zn", "quadrupole_coupling_size_MHz": 0.029, "highest_NQR_line_MHz": 0.009}, "Zn18": {"Vzz_1e21_V_per_m2": -0.073, "asymmetry": 0.0, "Vzz_axis": "along c (towards a neighbouring S)", "isotope": "67Zn", "quadrupole_coupling_size_MHz": 0.216, "highest_NQR_line_MHz": 0.065}, "Zn19": {"Vzz_1e21_V_per_m2": 0.011, "asymmetry": 0.0, "Vzz_axis": "along c (towards a neighbouring S)", "isotope": "67Zn", "quadrupole_coupling_size_MHz": 0.034, "highest_NQR_line_MHz": 0.01}, "Zn20": {"Vzz_1e21_V_per_m2": -0.074, "asymmetry": 0.0, "Vzz_axis": "along c (towards a neighbouring S)", "isotope": "67Zn", "quadrupole_coupling_size_MHz": 0.218, "highest_NQR_line_MHz": 0.065}, "Zn21": {"Vzz_1e21_V_per_m2": 0.043, "asymmetry": 0.0, "Vzz_axis": "along c (towards a neighbouring S)", "isotope": "67Zn", "quadrupole_coupling_size_MHz": 0.127, "highest_NQR_line_MHz": 0.038}, "Zn22": {"Vzz_1e21_V_per_m2": 0.03, "asymmetry": 0.0, "Vzz_axis": "along c (towards a neighbouring S)", "isotope": "67Zn", "quadrupole_coupling_size_MHz": 0.089, "highest_NQR_line_MHz": 0.027}, "Zn23": {"Vzz_1e21_V_per_m2": 0.042, "asymmetry": 0.0, "Vzz_axis": "along c (towards a neighbouring S)", "isotope": "67Zn", "quadrupole_coupling_size_MHz": 0.125, "highest_NQR_line_MHz": 0.037}, "Zn24": {"Vzz_1e21_V_per_m2": 0.029, "asymmetry": 0.0, "Vzz_axis": "along c (towards a neighbouring S)", "isotope": "67Zn", "quadrupole_coupling_size_MHz": 0.087, "highest_NQR_line_MHz": 0.026}, "S1": {"Vzz_1e21_V_per_m2": 0.077, "asymmetry": 0.0, "isotope": "33S", "quadrupole_coupling_size_MHz": 0.129, "highest_NQR_line_MHz": 0.065}, "S2": {"Vzz_1e21_V_per_m2": 0.015, "asymmetry": 0.0, "isotope": "33S", "quadrupole_coupling_size_MHz": 0.025, "highest_NQR_line_MHz": 0.013}, "S3": {"Vzz_1e21_V_per_m2": 0.079, "asymmetry": 0.0, "isotope": "33S", "quadrupole_coupling_size_MHz": 0.133, "highest_NQR_line_MHz": 0.066}, "S4": {"Vzz_1e21_V_per_m2": 0.006, "asymmetry": 0.0, "isotope": "33S", "quadrupole_coupling_size_MHz": 0.0094, "highest_NQR_line_MHz": 0.0047}, "S5": {"Vzz_1e21_V_per_m2": 0.007, "asymmetry": 0.0, "isotope": "33S", "quadrupole_coupling_size_MHz": 0.011, "highest_NQR_line_MHz": 0.006}, "S6": {"Vzz_1e21_V_per_m2": 0.014, "asymmetry": 0.0, "isotope": "33S", "quadrupole_coupling_size_MHz": 0.024, "highest_NQR_line_MHz": 0.012}, "S7": {"Vzz_1e21_V_per_m2": 0.079, "asymmetry": 0.0, "isotope": "33S", "quadrupole_coupling_size_MHz": 0.133, "highest_NQR_line_MHz": 0.067}, "S8": {"Vzz_1e21_V_per_m2": 0.012, "asymmetry": 0.0, "isotope": "33S", "quadrupole_coupling_size_MHz": 0.021, "highest_NQR_line_MHz": 0.01}, "S9": {"Vzz_1e21_V_per_m2": 0.2, "asymmetry": 0.0, "isotope": "33S", "quadrupole_coupling_size_MHz": 0.335, "highest_NQR_line_MHz": 0.168}, "S10": {"Vzz_1e21_V_per_m2": 0.006, "asymmetry": 0.0, "isotope": "33S", "quadrupole_coupling_size_MHz": 0.0095, "highest_NQR_line_MHz": 0.0048}, "S11": {"Vzz_1e21_V_per_m2": 0.006, "asymmetry": 0.0, "isotope": "33S", "quadrupole_coupling_size_MHz": 0.0093, "highest_NQR_line_MHz": 0.0047}, "S12": {"Vzz_1e21_V_per_m2": 0.014, "asymmetry": 0.0, "isotope": "33S", "quadrupole_coupling_size_MHz": 0.024, "highest_NQR_line_MHz": 0.012}, "S13": {"Vzz_1e21_V_per_m2": 0.08, "asymmetry": 0.0, "isotope": "33S", "quadrupole_coupling_size_MHz": 0.134, "highest_NQR_line_MHz": 0.067}, "S14": {"Vzz_1e21_V_per_m2": 0.2, "asymmetry": 0.0, "isotope": "33S", "quadrupole_coupling_size_MHz": 0.338, "highest_NQR_line_MHz": 0.169}, "S15": {"Vzz_1e21_V_per_m2": 0.2, "asymmetry": 0.0, "isotope": "33S", "quadrupole_coupling_size_MHz": 0.337, "highest_NQR_line_MHz": 0.169}, "S16": {"Vzz_1e21_V_per_m2": 0.2, "asymmetry": 0.0, "isotope": "33S", "quadrupole_coupling_size_MHz": 0.338, "highest_NQR_line_MHz": 0.169}, "S17": {"Vzz_1e21_V_per_m2": 0.005, "asymmetry": 0.0, "isotope": "33S", "quadrupole_coupling_size_MHz": 0.0085, "highest_NQR_line_MHz": 0.0042}, "S18": {"Vzz_1e21_V_per_m2": 0.2, "asymmetry": 0.0, "isotope": "33S", "quadrupole_coupling_size_MHz": 0.341, "highest_NQR_line_MHz": 0.17}, "S19": {"Vzz_1e21_V_per_m2": 0.005, "asymmetry": 0.0, "isotope": "33S", "quadrupole_coupling_size_MHz": 0.0086, "highest_NQR_line_MHz": 0.0043}, "S20": {"Vzz_1e21_V_per_m2": 0.2, "asymmetry": 0.0, "isotope": "33S", "quadrupole_coupling_size_MHz": 0.339, "highest_NQR_line_MHz": 0.17}, "S21": {"Vzz_1e21_V_per_m2": 0.015, "asymmetry": 0.0, "isotope": "33S", "quadrupole_coupling_size_MHz": 0.024, "highest_NQR_line_MHz": 0.012}, "S22": {"Vzz_1e21_V_per_m2": 0.08, "asymmetry": 0.0, "isotope": "33S", "quadrupole_coupling_size_MHz": 0.133, "highest_NQR_line_MHz": 0.067}, "S23": {"Vzz_1e21_V_per_m2": 0.015, "asymmetry": 0.0, "isotope": "33S", "quadrupole_coupling_size_MHz": 0.024, "highest_NQR_line_MHz": 0.012}, "S24": {"Vzz_1e21_V_per_m2": 0.077, "asymmetry": 0.0, "isotope": "33S", "quadrupole_coupling_size_MHz": 0.129, "highest_NQR_line_MHz": 0.065}}}, "ground_state": {"method": "r²SCAN", "program": "dft", "energy_above_hull_meV_per_atom": 0, "magnetic_order": "none"}, "run_times": {"this_property": ["r²SCAN single point with electric field gradients (48 atoms, 100 k-points): 68 s on 16 vCPUs (Intel Xeon)."]}}